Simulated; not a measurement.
{"formula": "Ca2V2O7", "space_group": "C2/m", "property": "point defect", "of": {"defect": "O vacancy", "site": ["O", "2c", 0, 0, 0.5]}, "method": {"name": "r²SCAN supercell at one k-point, searched from several starting structures in PBEsol, corrected for its size, and set against HSE06's band edges", "program": "VASP 6.6.1, with our DFT code for the band edges and the permittivity, and pydefect 0.10.1 for the correction", "known_error": "Seven anion vacancies' levels were 0.6 eV from measured ones on average; formation energies were 0.5 eV off for Schottky and Frenkel pairs, nearly all in halides, and a like calculation of neutral oxygen vacancies was 0.8 eV off."}, "notes": ["Charges from +2 to 0 were calculated, in a supercell of 66 atoms whose images lie 9.9 Å apart. There, at one mean-value k-point, away from Γ, VASP relaxed nine defect structures with PBEsol, and then, with r²SCAN, the best at each charge that the defect held. A relaxation stops, often at its first step in the second functional, once it is predicted to gain under 4 meV more in the first or 8 meV in the second, and that gain is counted. One that runs out of steps may have up to 50 meV left. The size correction (after Kumagai and Oba) uses a static permittivity of 8.1 to 10.2 by axis. Of three sites it is on the one that is lowest at a charge of +2, by 1.35 and 1.49 eV in PBEsol. Its other charges were started only there, and on another site its levels may differ.", "In such a compound of V, HSE06's gap may be too wide as well as too narrow, and the levels' depths err with it. The edges' error also passes into the formation energies of charged states, and of those with a shallow or localised carrier.", "The remaining notes are on the crystal's structure and ground state.", "In our tests on thirteen oxides of pentavalent V, the gap in r²SCAN was from 13% narrower than the measured one to 30% wider, and more often wider."], "caution": "Some of these results are doubtful; see the notes after them.", "structure": {"cell": {"a": 7.221, "b": 9.262, "c": 4.951, "beta": 102.31}, "sites": [["Ca", "4g", 0, 0.3054, 0], ["V", "4i", 0.225, 0, 0.4105], ["O", "2c", 0, 0, 0.5], ["O", "4i", 0.3864, 0, 0.7123], ["O", "8j", 0.2408, 0.1503, 0.2227]], "relaxed_in": "r²SCAN", "starting_structure": "a calculated one from the Alexandria database"}, "values": {"host_band_gap_eV": 4.78, "stable_charges": [2, 1, 0], "further_charges_may_be_stable": true, "transition_levels": [{"charges": "+2/+1", "above_valence_band_eV": 3.41, "below_conduction_band_eV": 1.37, "kind": "electron localised at the defect"}, {"charges": "+1/0", "above_valence_band_eV": null, "below_conduction_band_eV": null}], "formation_energy_with_fermi_level_at_valence_band_top_eV": {"+2": -5.59, "+1": -2.18, "0": 2.13}, "formation_energy_with_fermi_level_in_mid_gap_eV": -0.81, "growth_for_these_energies": {"favours_the_defect": "most", "chemical_potentials_from_elements_at_0_K_eV": {"O": -2.94}, "in_equilibrium_with": ["solid CaVO₃ from the Materials Project"]}, "opposite_growth": {"chemical_potentials_from_elements_at_0_K_eV": {"O": -1.1}, "in_equilibrium_with": ["O₂ gas at 1000 K and 1 bar"], "adds_to_formation_energy_eV": 1.85}, "unpaired_electrons": {"+2": 0, "+1": 1, "0": 0}, "capture_of_a_carrier": {"charge_before": 1, "captures": "hole", "zero_phonon_line_eV": 3.41, "relaxation_energy_eV": 0.97, "mean_phonon_energy_meV": 83, "huang_rhys_factor": 11.7, "classical_barrier_to_nonradiative_capture_eV": 1.53, "emission_peak_if_radiative_eV": 2.44, "emission_width_at_300_K_eV": 0.69}}, "ground_state": {"method": "r²SCAN", "program": "our DFT code", "energy_above_hull_meV_per_atom": 0, "magnetic_order": "none"}, "notes_on_the_results": {"notes": ["Aligned by the mean electrostatic potential, HSE06's valence-band top lies 0.68 eV below r²SCAN's, and its conduction-band bottom 0.53 eV above r²SCAN's, whose gap is 3.57 eV with the supercell's settings. Unless it is said below, a deep level stays put while those edges move, so its depth changes by that edge's shift.", "At the level (+2/+1) the electron is localised on a single V (one with 4 O neighbours). Its energy is taken from the orbital that it fills, in the distorted cell with that orbital empty, since r²SCAN would spread it out, and moves with the conduction-band bottom from r²SCAN to HSE06. The level (+1/0) isn't settled, since if the localised electron comes out too deep, it comes out too near the conduction band. The crossing (+2/0) doesn't depend on that, and lies 3.86 eV above the valence-band top.", "At a charge of +2, its 2 nearest V (at first 1.77 Å away) move about 0.9 Å outwards. At a charge of 0, its 2 nearest V (at first 1.77 Å away) move about 0.25 Å inwards. At a charge of +1 the defect has the localised electron. 74% of its orbital is on one V, with 10% on one O and 7% on another V nearby. The first V's 4 bonds to O, of 1.68 to 1.85 Å, lengthen by between 0.04 and 0.08 Å.", "At a charge of +1 the defect can capture a hole from the valence-band top, which frees 3.41 eV. The atoms then move, by 1.6 amu^½ Å in mass-weighted distance, and give 0.97 eV to phonons, so the emission peaks at 2.44 eV. Of that relaxation, 0.35 eV is the correction for the cell's size, mostly for the ions' polarisation beyond it. The motion and its forces are only those within the cell. By the forces that set off that motion, the phonons' mean energy is 83 meV, and so the Huang–Rhys factor is 12. That makes the band 0.67 eV wide at half its height in the cold, and 0.69 eV at 300 K. The two states' parabolas cross 1.5 eV up, which is the classical barrier to capture without light. Any error in HSE06's gap passes into these energies. Stiff modes rule the phonons' mean energy, so the Huang–Rhys factor is a lower bound. The hole is taken from its band's edge, though by this method it first traps itself in this crystal, by 0.69 eV, which would lower the zero-phonon line by as much. In our tests in GaN, this method's emission peaks were 0.15 to 0.9 eV too low.", "No run was made at a negative charge, since the search stops where PBEsol shows no level of the defect's own for more electrons, so such a state isn't ruled out.", "By this method an electron also traps itself in the perfect crystal, by 0.57 eV, so no more than the rest of its depth binds it to the defect.", "These numbers aren't settled, and are only for information. Counted from the valence-band top, the runs put the level (+1/0) at 4.31 eV.", "O₂ is taken as no richer than at 1000 K and 1 bar, and all else is at 0 K. With the Fermi level less than 2.79 eV above the valence-band top its energy is below zero, so it would form until it had pushed the Fermi level back."]}, "run_times": {"this_property": ["Our DFT code, r²SCAN single point (11 atoms, 60 k-points): 8 s on 4 vCPUs (AMD EPYC).", "Our DFT code, HSE06 single point with band energies (11 atoms, 36 k-points, bands at 4 k-points): 43 s on 16 vCPUs (AMD EPYC).", "Our DFT code, r²SCAN single point with band energies (11 atoms, 135 k-points, bands at 4 k-points): 10 s on 4 vCPUs (AMD EPYC).", "Our DFT code, r²SCAN DFPT Γ-point phonons, permittivity and Born charges with their ground state (11 atoms, 60 k-points, further k-points of its own for the field's response): 19 s on 16 vCPUs (AMD EPYC).", "pydefect, finite-size charge corrections, 10 runs: 2 to 3 s each on 4 vCPUs, summing to 21 s.", "Its runs, timed or not, include those on the perfect crystal, and any on an element, but not those behind its hull of competing phases."]}}